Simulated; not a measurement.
{"formula": "Sc5RuPd4", "space_group": "P4/mmm", "property": "relaxed structure and formation energy", "method": {"name": "r²SCAN", "program": "dft", "known_error": "On alloys and other crystals with few anions or none in our tests, it missed measured formation enthalpies by 0.05 eV per atom and volumes by 1.5% on average. Its competing phases and elements may have used any of our builds. Put on one zero, their energies agreed within 0.13 meV per atom in nine of ten, but about one magnetic run in fifty ended in another state."}, "notes": ["A learned potential took the relaxation's first steps, and DFT finished it. No distortion of lower symmetry was looked for, except any that an order of spins or orbitals brings, so the crystal may be unstable against one.", "The hull is built from a list of measured and predicted phases of these elements, in the same method. Most of those were relaxed by a learned potential and then loosely by DFT, which in a few left the potential's cell as it was.", "In our tests the cohesive energies of 22 transition metals missed by 0.4 eV per atom on average, and a compound carries its elements' errors in proportion.", "The states at the Fermi level are averaged over about 0.1 eV.", "A label such as Sc1 counts that element's sites, in the structure's order.", "The formation energy is relative to hcp Sc (ferromagnetic in r²SCAN, unlike the real metal; the moments lower that metal by about 40 meV per Sc atom), hcp Ru and fcc Pd (ferromagnetic in r²SCAN, unlike the real metal; the moments lower that metal by about 10 meV per Pd atom).", "Our list of phases has no other structure of this formula, so none was compared."], "structure": {"cell": {"a": 3.256, "c": 16.533}, "sites": [["Sc", "1a", 0, 0, 0], ["Sc", "2g", 0, 0, 0.2031], ["Sc", "2g", 0, 0, 0.4074], ["Ru", "1d", 0.5, 0.5, 0.5], ["Pd", "2h", 0.5, 0.5, 0.1026], ["Pd", "2h", 0.5, 0.5, 0.3025]], "relaxed_in": "r²SCAN", "before_relaxation": {"source": "a calculated one from the Alexandria database", "space_group": "P4/mmm", "cell": {"a": 3.264, "c": 16.672}, "sites": [["Sc", "1a", 0, 0, 0], ["Sc", "2g", 0, 0, 0.2039], ["Sc", "2g", 0, 0, 0.4072], ["Ru", "1d", 0.5, 0.5, 0.5], ["Pd", "2h", 0.5, 0.5, 0.1027], ["Pd", "2h", 0.5, 0.5, 0.3028]]}}, "values": {"formation_energy_eV_per_atom": -0.879, "energy_above_hull_meV_per_atom": 4, "cohesive_energy_eV_per_atom": 5.16, "band_gap_eV": 0.0, "states_at_fermi_level_per_eV_per_atom": 0.49, "unenhanced_sommerfeld_coefficient_mJ_per_K2_per_mol_of_atoms": 1.16, "density_g_per_cm3": 7.12, "volume_Å3_per_atom": 17.53, "magnetic_order": "none", "dimensions_of_bonding": 3, "is_polar": false, "nearest_neighbours_Å": {"Sc–Ru": 2.76, "Sc–Pd": 2.83}, "neighbours": {"Sc1": "8 Pd at 2.86 Å and 6 Sc (4 at 3.26 and 2 at 3.36 Å)", "Sc2": "8 Pd (4 at 2.83 and 4 at 2.84 Å) and 6 Sc (4 at 3.26, 1 at 3.36 and 1 at 3.38 Å)", "Sc3": "4 Ru at 2.76 Å, 4 Pd at 2.88 Å and 6 Sc (1 at 3.06, 4 at 3.26 and 1 at 3.38 Å)", "Ru": "8 Sc at 2.76 Å, 4 Ru at 3.26 Å and 2 Pd at 3.27 Å", "Pd1": "8 Sc (4 at 2.84 and 4 at 2.86 Å) and 6 Pd (4 at 3.26, 1 at 3.31 and 1 at 3.39 Å)", "Pd2": "8 Sc (4 at 2.83 and 4 at 2.88 Å), 5 Pd (4 at 3.26 and 1 at 3.31 Å) and 1 Ru at 3.27 Å"}, "lowest_mixture_of_other_formulas": [{"formula": "ScPd", "space_group": "Pm-3m", "share_of_atoms": 0.6, "formation_energy_eV_per_atom": -0.908, "structure_is_from": "the Materials Project"}, {"formula": "Sc2RuPd", "space_group": "P4/mmm", "share_of_atoms": 0.4, "formation_energy_eV_per_atom": -0.845, "structure_is_from": "OQMD"}], "energy_above_that_mixture_meV_per_atom": 4}, "notes_on_the_results": {"notes": ["The relaxed crystal is itself among the listed phases, one from OQMD.", "No lower state came from starting with parallel or opposed spins."]}, "run_times": {"relaxation_and_ground_state": ["The learned potential PET-MAD, first guess at the structure, which DFT may not use (10 atoms): 13 s on 4 vCPUs (AMD EPYC).", "r²SCAN single point, 7 runs (10 atoms): from 12 s (50 k-points, spin-polarised) to 23 s (484 k-points) on 4 vCPUs (AMD EPYC), summing to 2.1 min.", "r²SCAN single point, 4 runs (20 atoms, 128 k-points, spin-polarised, light settings): 11 to 20 s each on 16 vCPUs (AMD EPYC), summing to 58 s.", "r²SCAN relaxation, 2 runs (10 atoms, 5 steps): 12 s (256 k-points) and 15 s (484 k-points) on 16 vCPUs (AMD EPYC).", "r²SCAN single point with band energies (10 atoms, 288 k-points, bands at 141 k-points): 9 s on 16 vCPUs (AMD EPYC).", "Together these used 34 vCPU-minutes."]}}